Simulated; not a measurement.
{"formula": "RbWF6", "space_group": "P-1", "property": "electric field gradients and quadrupole couplings", "method": {"name": "r²SCAN+U (U = 3 eV on W)", "program": "dft", "known_error": "In our tests on 74 crystals, none a known magnet or with a U, 83 quadrupole couplings lay typically 10% from the measured ones, but small ones can be far off, and in four salts with nearly degenerate d orbitals Fe's Mössbauer splittings were mostly 1.6 to 3 times too large."}, "notes": ["The gradients are for atoms at rest. Vzz is the tensor's principal value of largest size. A coupling is the size of eQVzz/h, for the isotope's tabulated quadrupole moment Q (Stone, IAEA, INDC(NDS)-0833, 2021). A site's number counts its element's sites in the structure's order.", "Spin–orbit coupling is left out, which can move the gradients at and beside W. In our tests it moved some heavy elements' by next to nothing, and Bi's in Bi₂Se₃ by over half.", "We haven't compared a gradient at W with measurement, so the known error doesn't cover it.", "The gradients are those of the magnetic state, whose order, uneven filling of the orbitals or slight distortion can give a site a gradient or an asymmetry that the structure's symmetry forbids. Where it makes a site's atoms differ, the largest is given. An NQR line leaves out the hyperfine field of that order, which would split it.", "The remaining notes are on the crystal's structure and ground state.", "The gap in r²SCAN+U may be too narrow, but a U on Mo or W can also open a gap in a crystal that is really a metal.", "The magnetic orders were compared without spin–orbit coupling, which is strong on W, and can change which is lowest.", "r²SCAN+U can choose the wrong magnetic order, or give one to a crystal that really has none.", "A U can give moments to a compound with one d electron that really has none, as it does the metal SrVO₃, and VO₂, whose ions really pair.", "With a U, an order of the d orbitals can distort a crystal far more than it really does."], "caution": "Some of these results are doubtful; see the notes after them.", "values": {"sites": {"Rb": {"Vzz_1e21_V_per_m2": 3.4, "asymmetry": 0.28, "Vzz_axis": "at 82° to its shortest bond (to F)", "isotope": "87Rb", "quadrupole_coupling_size_MHz": 11.0, "highest_NQR_line_MHz": 5.57}, "W": {"Vzz_1e21_V_per_m2": -26.8, "asymmetry": 0.85}, "F1": {"Vzz_1e21_V_per_m2": 7.2, "asymmetry": 0.66}, "F2": {"Vzz_1e21_V_per_m2": 7.0, "asymmetry": 0.6}, "F3": {"Vzz_1e21_V_per_m2": 7.88, "asymmetry": 0.49}}}, "structure": {"cell": {"a": 4.941, "b": 5.145, "c": 5.175, "alpha": 96.52, "beta": 96.18, "gamma": 97.03}, "sites": [["Rb", "1a", 0, 0, 0], ["W", "1h", 0.5, 0.5, 0.5], ["F", "2i", 0.1877, 0.5821, 0.2939], ["F", "2i", 0.3023, 0.1866, 0.5811], ["F", "2i", 0.4348, 0.7099, 0.8113]], "relaxed_in": "r²SCAN+U (U = 3 eV on W)", "starting_structure": "a calculated one, made by putting other elements into a structure from the Materials Project or the Crystallography Open Database and relaxing it with the learned potential PET-OMat"}, "ground_state": {"method": "r²SCAN+U", "program": "dft", "energy_above_hull_meV_per_atom": 0, "magnetic_order": "ferromagnetic", "kind_of_order_is_decided_in_this_method": false}, "notes_on_the_results": {"notes": ["Where the asymmetry is near 1, Vzz's sign and axis say little.", "The remaining notes are on the crystal's structure and ground state.", "The crystal's relaxation began in space group R-3 with 8 atoms in the primitive cell, and didn't keep that symmetry.", "The magnetic order is undecided, since the lowest states are too close to rank with confidence.", "The gap depends on the order: in r²SCAN+U and on the same k-points, another state, with opposed spins and no net moment, has a gap that is 0.09 eV wider.", "The electrons with a U may settle in several states, and this is the lowest that a search found in this cell."]}, "run_times": {"this_property": ["r²SCAN+U single point with electric field gradients (8 atoms, 320 k-points, spin-polarised): 17 s on 16 vCPUs (AMD EPYC)."]}}